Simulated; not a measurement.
{"formula": "Cr5Ir6Ga", "space_group": "Immm", "property": "Bader charges", "method": {"name": "r²SCAN, with Bader's analysis of the density", "program": "our DFT code", "known_error": "In our tests on over 100 crystals, our DFT code's and VASP's mean charges of an element differed by 0.01 e in the median, and by about 0.3 e at most, in perchlorates, where our DFT code's match a calculation with all the electrons."}, "notes": ["Sites are numbered by element in the order of the structure's list, and are given only where an element's atoms differ by 0.05 e or more.", "A Bader charge is not an oxidation state: in a salt it's usually smaller, and in an alloy it also counts how the atoms share the space.", "Our own script averages the atoms' charges, and gives any maximum of the density on a bond between two like atoms of a non-metal or metalloid to those atoms.", "Electrons between the atoms, as in an electride, count as an atom's unless the density has a maximum there.", "The values leave out spin–orbit coupling.", "The remaining notes are on the crystal's structure and ground state.", "r²SCAN can give a metal moments that are too large, or that the real one lacks, and can choose the wrong order.", "r²SCAN's large moments on Cr made several metals' volumes over 5% too large in our tests."], "structure": {"cell": {"a": 3.915, "b": 7.127, "c": 11.767}, "sites": [["Cr", "2a", 0, 0, 0], ["Cr", "4i", 0, 0, 0.3199], ["Cr", "4j", 0.5, 0, 0.1579], ["Ir", "4h", 0, 0.2361, 0.5], ["Ir", "8l", 0, 0.257, 0.1673], ["Ga", "2d", 0.5, 0, 0.5]], "relaxed_in": "r²SCAN", "starting_structure": "a calculated one from the Alexandria database"}, "values": {"mean_charges_e": {"Cr": 0.99, "Ir": -0.94, "Ga": 0.67}, "charges_of_unlike_sites_e": {"Cr1": 0.97, "Cr2": 1.02, "Cr3": 0.98}, "mean_basin_volumes_Å3": {"Cr": 9.4, "Ir": 17.8, "Ga": 10.2}}, "ground_state": {"method": "r²SCAN", "program": "our DFT code", "energy_above_hull_meV_per_atom": 0, "magnetic_order": "antiferromagnetic"}, "run_times": {"this_property": ["Our DFT code, r²SCAN single point with Bader charges (24 atoms, 270 k-points, spin-polarised): 79 s on 16 vCPUs (AMD EPYC)."]}}